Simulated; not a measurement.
{"material": "amorphous Hf₇₄Si₁₈Al₈ oxide", "family": "amorphous high-κ oxides", "design": {"base": "Hf", "second": "Al", "second_percent": 8, "third": "Si", "third_percent": 18, "fourth": null, "fourth_percent": 0, "nitrogen": 0}, "nominal_atomic_percent": {"Al": 2.7, "Hf": 25.0, "O": 66.22, "Si": 6.08}, "method": "One cell of this glass, which learned potentials quenched from the melt and DFT then relaxed. One cell's values scatter about the glass's. Springs kept the hot anions from pairing. So fast a quench leaves more disorder than a real glass has, and the composition may really crystallise or unmix. VASP then calculated the cells in r²SCAN+rVV10 at one k-point, without spin. A cell counts as relaxed if no force is over 0.15 eV/Å. A learned potential proposes how the ions follow a strain or a field, and directions in which it slides are pinned. That can leave one cell's modulus a fifth too high. The moduli are Voigt's averages, an upper bound. Neighbours are counted within 1.32 times the cation's usual distance to its three nearest anions, and their means are over the cations. The mean bond length averages each kind of bond's median. The formation energy is from the elements' crystals and molecules, whose runs had their own cutoff and k-meshes, with no correction. The electrons' responses are plain r²SCAN's. The spectrum is of independent electrons on a finer mesh, with the empty bands raised by HSE06's shift. Tauc's line is fitted where α is 30,000 to 200,000 per cm, and no gap is given where it ends well below the cells' lowest transitions. The index is at 633 nm, from ε∞ in a finite field, with that spectrum's dispersion.", "check_against_measurements": {"summary": "Against measurements on dense films and bulk glasses of oxides and oxynitrides, this method's mean error, and its root-mean-square error in a change, were: density 1% low and 5% (45 cases); Young's modulus 18% low and 21% (29 cases); index 1% high and 3% (34 cases); dielectric constant κ 3% low and 37% (76 cases); Tauc gap 13% low and 23% (31 cases, and 1 with no value). Over amorphous materials of all sorts, they were 1% high and 2% for 50 bond lengths, and 1% high and 13% for 53 coordination numbers. No formation energy or thermal conductivity was compared.", "properties": {"density": {"bar": "met", "least_change_taken_as_resolved": "12%"}, "Young's modulus": {"bar": "missed, with an error in a change of 21% (23% among films), against a bar of 11% and 64% for predicting no change", "least_change_taken_as_resolved": "26%"}, "refractive index": {"bar": "missed, with an error in a change of 4.1% among films, against a bar of 3.5% and 19% for predicting no change", "least_change_taken_as_resolved": "7%"}, "dielectric constant κ": {"bar": "missed, with an error in a change of 37% (45% among films), against a bar of 15% and 90% for predicting no change", "least_change_taken_as_resolved": "57%"}, "Tauc gap": {"bar": "missed, with an error in a change of 23%, against a bar of 9% and 39% for predicting no change", "least_change_taken_as_resolved": "26%"}, "mean bond length": {"bar": "missed, with an error in a change of 2.7% among films, against a bar of 2% and 22% for predicting no change", "least_change_taken_as_resolved": "4%"}, "mean coordination number": {"bar": "missed, with an error in a change of 13% (15% among films), against a bar of 10% and 69% for predicting no change", "least_change_taken_as_resolved": "17%"}}}, "atoms_in_the_cell": {"Al": 2, "Hf": 25, "O": 65, "Si": 6}, "density_g_per_cm3": 7.373, "youngs_modulus_gpa": 99.327, "mean_coordination": 5.515, "mean_bond_length_angstrom": 2.009, "formation_energy_ev_per_atom": -3.517, "static_dielectric_constant": 12.926, "refractive_index": 1.912, "tauc_gap_ev": 5.902, "bulk_modulus_gpa": 98.088, "shear_modulus_gpa": 37.307, "electronic_dielectric_constant": 3.565, "hse06_gap_between_levels_at_gamma_ev": 5.827, "failures": [], "structure_from_the_learned_potential": {"cubic_cell_side_angstrom": 10.909, "positions_angstrom": {"Al": [[3.615, 0.306, 8.556], [6.68, 2.164, 3.706]], "Hf": [[3.165, 1.854, 2.374], [7.598, 6.959, 6.547], [7.936, 0.089, 0.962], [5.504, 7.916, 4.034], [2.314, 3.247, 7.664], [10.71, 8.756, 10.843], [0.822, 1.019, 10.615], [10.051, 5.523, 1.085], [6.941, 5.145, 3.29], [9.226, 0.755, 8.311], [10.862, 6.42, 7.463], [6.053, 10.64, 6.234], [2.082, 9.582, 2.344], [9.93, 3.921, 9.285], [5.155, 4.904, 7.927], [2.543, 4.104, 10.774], [0.961, 4.805, 3.409], [9.527, 2.171, 2.659], [2.791, 0.707, 5.448], [6.451, 1.691, 9.35], [3.951, 4.404, 4.434], [0.815, 9.647, 7.914], [7.728, 6.361, 9.826], [7.419, 2.939, 6.646], [3.805, 8.242, 7.276]], "O": [[7.941, 0.319, 9.88], [6.993, 7.503, 0.353], [7.798, 1.023, 2.756], [0.446, 6.332, 2.358], [10.586, 1.598, 4.186], [6.811, 1.457, 5.288], [0.168, 7.944, 8.796], [4.544, 10.804, 5.024], [4.94, 6.022, 3.532], [8.911, 9.149, 1.233], [7.557, 7.677, 8.372], [4.771, 0.868, 9.676], [6.139, 4.494, 1.596], [2.048, 2.49, 9.533], [2.016, 10.737, 9.238], [8.247, 2.81, 8.593], [8.416, 6.402, 2.228], [4.119, 3.018, 0.62], [1.499, 8.437, 3.869], [3.478, 10.862, 1.274], [2.674, 4.02, 2.702], [3.37, 2.399, 4.395], [9.649, 7.092, 10.812], [10.544, 1.955, 9.248], [6.151, 5.232, 9.54], [9.432, 2.337, 6.477], [5.761, 2.914, 7.805], [2.342, 9.968, 6.649], [6.911, 8.515, 2.785], [3.422, 4.467, 8.947], [6.769, 2.237, 0.356], [0.493, 4.601, 10.663], [10.445, 10.331, 9.624], [4.188, 8.88, 2.559], [0.035, 4.068, 5.044], [8.055, 3.41, 3.481], [9.743, 1.244, 0.915], [7.056, 6.632, 4.611], [3.715, 7.987, 5.206], [6.084, 10.31, 0.996], [2.886, 7.756, 8.949], [3.426, 1.508, 7.265], [5.132, 6.797, 7.196], [10.448, 3.881, 2.257], [1.724, 8.198, 0.458], [9.545, 6.996, 6.166], [1.186, 2.035, 6.277], [3.112, 6.029, 0.128], [1.577, 7.493, 6.5], [2.279, 5.909, 4.553], [2.168, 0.329, 3.471], [0.649, 10.294, 1.139], [9.275, 5.622, 8.433], [1.631, 2.18, 1.138], [0.636, 4.49, 7.846], [3.617, 4.332, 6.404], [4.736, 9.961, 7.732], [10.245, 10.522, 7.04], [5.879, 3.768, 4.505], [7.259, 0.732, 7.567], [6.506, 8.798, 5.727], [8.724, 4.58, 10.751], [7.106, 4.941, 6.774], [5.32, 2.099, 2.523], [4.258, 8.596, 0.002]], "Si": [[7.846, 7.879, 1.646], [2.173, 7.481, 4.956], [4.645, 9.677, 1.155], [5.641, 3.044, 1.182], [10.736, 2.522, 5.515], [3.034, 7.56, 10.573]]}}, "structure_relaxed_by_dft": {"cubic_cell_side_angstrom": 10.884, "positions_angstrom": {"Al": [[3.605, 0.312, 8.543], [6.676, 2.159, 3.693]], "Hf": [[3.159, 1.842, 2.369], [7.569, 6.946, 6.546], [7.922, 0.094, 0.944], [5.49, 7.907, 4.038], [2.313, 3.233, 7.647], [10.68, 8.737, 10.799], [0.822, 1.013, 10.579], [10.037, 5.51, 1.069], [6.948, 5.14, 3.294], [9.201, 0.759, 8.277], [10.832, 6.391, 7.447], [6.033, 10.617, 6.225], [2.069, 9.546, 2.33], [9.883, 3.904, 9.248], [5.138, 4.893, 7.911], [2.526, 4.074, 10.761], [0.973, 4.811, 3.394], [9.517, 2.166, 2.641], [2.771, 0.693, 5.425], [6.441, 1.707, 9.317], [3.955, 4.387, 4.429], [0.802, 9.613, 7.872], [7.697, 6.353, 9.816], [7.379, 2.937, 6.59], [3.802, 8.22, 7.271]], "O": [[7.915, 0.323, 9.843], [6.964, 7.48, 0.381], [7.785, 1.035, 2.732], [0.468, 6.332, 2.326], [10.562, 1.596, 4.178], [6.8, 1.422, 5.256], [0.157, 7.919, 8.784], [4.527, 10.759, 5.003], [4.947, 6.001, 3.535], [8.896, 9.135, 1.226], [7.527, 7.68, 8.372], [4.759, 0.881, 9.659], [6.137, 4.481, 1.609], [2.056, 2.458, 9.509], [2.012, 10.687, 9.201], [8.214, 2.812, 8.563], [8.408, 6.392, 2.238], [4.115, 3.001, 0.611], [1.483, 8.426, 3.87], [3.466, 10.836, 1.266], [2.678, 4.007, 2.693], [3.369, 2.389, 4.389], [9.602, 7.08, 10.782], [10.525, 1.952, 9.208], [6.126, 5.202, 9.535], [9.403, 2.351, 6.466], [5.736, 2.909, 7.76], [2.34, 9.936, 6.622], [6.909, 8.517, 2.806], [3.414, 4.444, 8.935], [6.761, 2.224, 0.36], [0.483, 4.582, 10.628], [10.416, 10.313, 9.579], [4.173, 8.856, 2.554], [0.046, 4.077, 5.038], [8.056, 3.403, 3.497], [9.729, 1.249, 0.888], [7.041, 6.623, 4.613], [3.709, 7.964, 5.204], [6.076, 10.282, 0.991], [2.875, 7.696, 8.928], [3.42, 1.499, 7.238], [5.146, 6.787, 7.169], [10.415, 3.892, 2.27], [1.718, 8.174, 0.455], [9.524, 6.981, 6.15], [1.181, 2.03, 6.264], [3.104, 5.994, 0.154], [1.564, 7.485, 6.5], [2.279, 5.9, 4.549], [2.16, 0.326, 3.456], [0.648, 10.273, 1.121], [9.246, 5.629, 8.428], [1.622, 2.193, 1.132], [0.619, 4.46, 7.827], [3.604, 4.33, 6.39], [4.715, 9.943, 7.723], [10.221, 10.507, 6.995], [5.892, 3.746, 4.536], [7.232, 0.749, 7.541], [6.495, 8.779, 5.728], [8.693, 4.566, 10.733], [7.093, 4.937, 6.769], [5.305, 2.105, 2.529], [4.249, 8.563, 10.883]], "Si": [[7.833, 7.871, 1.663], [2.164, 7.473, 4.956], [4.636, 9.65, 1.145], [5.631, 3.038, 1.178], [10.709, 2.53, 5.505], [3.025, 7.522, 10.554]]}}, "run_times": ["melt and quench on the learned potential PET-MAD-S 1.6 (with VASP's single points, to correct its pressure), 6 runs (98 to 103 atoms): 6,928 to 7,610 s each on 4 vCPUs (AMD EPYC).", "r²SCAN+rVV10 relaxation in VASP, 6 runs (98 to 103 atoms): 454 to 2,482 s each on 16 vCPUs (AMD EPYC, Intel Xeon).", "r²SCAN response to a field in VASP, 4 runs (98 to 103 atoms): 1,617 to 3,099 s each on 16 vCPUs (AMD EPYC).", "r²SCAN+rVV10 force constants in VASP, 4 runs (98 to 103 atoms): 480 to 973 s each on 16 vCPUs (AMD EPYC, Intel Xeon).", "r²SCAN+rVV10 elastic constants in VASP, 6 runs (98 to 103 atoms): 781 to 1,352 s each on 16 vCPUs (AMD EPYC, Intel Xeon).", "HSE06 levels in VASP, 4 runs (98 to 103 atoms): 159 to 399 s each on 16 vCPUs (AMD EPYC, Intel Xeon).", "r²SCAN optical spectrum in VASP, 4 runs (98 to 103 atoms): 431 to 755 s each on 16 vCPUs (AMD EPYC, Intel Xeon)."]}